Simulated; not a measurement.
{"formula": "V5Si", "space_group": "Cmmm", "property": "relaxed structure and formation energy", "method": {"name": "r²SCAN", "program": "dft", "known_error": "On magnetic metals in our tests, it missed measured formation enthalpies by 0.08 eV per atom and volumes by 2% on average. Its competing phases and elements may have used one too. Put on one zero, their energies agreed within 0.13 meV per atom in nine of ten, but about one magnetic run in fifty ended in another state."}, "notes": ["A learned potential took the relaxation's first steps, and DFT finished it. No distortion of lower symmetry was looked for, except any that an order of spins or orbitals brings, so the crystal may be unstable against one.", "The hull is built from a list of measured and predicted phases of these elements, in the same method. Most of those were relaxed by a learned potential and then loosely by DFT, which in a few left the potential's cell as it was.", "In our tests the cohesive energies of 22 transition metals missed by 0.4 eV per atom on average, and a compound carries its elements' errors in proportion.", "The states at the Fermi level are averaged over about 0.1 eV.", "A label such as V1 counts that element's sites, in the structure's order.", "The formation energy is relative to bcc V and diamond Si.", "Our list of phases has no other structure of this formula, so none was compared."], "caution": "Some of these results are doubtful; see the notes after them.", "structure": {"cell": {"a": 4.076, "b": 12.319, "c": 3.12}, "sites": [["V", "2a", 0, 0, 0], ["V", "4i", 0, 0.3305, 0], ["V", "4j", 0, 0.1595, 0.5], ["Si", "2c", 0.5, 0, 0.5]], "relaxed_in": "r²SCAN", "before_relaxation": {"source": "a calculated one from the Alexandria database", "space_group": "Cmmm", "cell": {"a": 4.096, "b": 12.366, "c": 3.136}, "sites": [["V", "2a", 0, 0, 0], ["V", "4i", 0, 0.3304, 0], ["V", "4j", 0, 0.1599, 0.5], ["Si", "2c", 0.5, 0, 0.5]]}}, "values": {"formation_energy_eV_per_atom": -0.283, "energy_above_hull_meV_per_atom": 69, "cohesive_energy_eV_per_atom": 4.95, "band_gap_eV": 0.0, "states_at_fermi_level_per_eV_per_atom": 0.79, "unenhanced_sommerfeld_coefficient_mJ_per_K2_per_mol_of_atoms": 1.85, "density_g_per_cm3": 6.0, "volume_Å3_per_atom": 13.05, "magnetic_order": "antiferromagnetic", "kind_of_order_is_decided_in_this_method": false, "net_moment_μB_per_formula_unit": 0.0, "dimensions_of_bonding": 3, "is_polar": false, "nearest_neighbours_Å": {"V–V": 2.51, "V–Si": 2.57}, "neighbours": {"V1": "10 V (4 at 2.51, 4 at 2.92 and 2 at 3.12 Å) and 4 Si at 2.57 Å", "V2": "12 V at 2.57 to 3.12 Å and 2 Si at 2.61 Å", "V3": "12 V (8 at 2.51 to 2.62 and 4 at 3.02 to 3.12 Å) and 2 Si at 2.83 Å", "Si": "12 V (4 at 2.57, 4 at 2.61 and 4 at 2.83 Å)"}, "shortest_distances_of_other_pairs_Å": {"Si–Si": 3.12}, "lowest_mixture_of_other_formulas": [{"formula": "V13Si3", "space_group": "Fm-3", "share_of_atoms": 0.889, "formation_energy_eV_per_atom": -0.395, "structure_is_from": "our own calculations"}, {"formula": "V", "share_of_atoms": 0.111}], "energy_above_that_mixture_meV_per_atom": 69}, "notes_on_the_results": {"notes": ["The relaxed crystal is itself among the listed phases, one from Alexandria.", "The magnetic order is undecided, since the lowest states are too close to rank with confidence. Only some starts reach its moments, and DFT often gives such a metal moments that the real one lacks, so this one's may not be real."]}, "run_times": {"relaxation_and_ground_state": ["The learned potential PET-OMat, first guess at the structure, which DFT may not use (6 atoms): 9 s on 4 vCPUs (AMD EPYC).", "r²SCAN single point, 17 runs: from 4 s (6 atoms, 384 k-points, light settings) to 27 s (12 atoms, 192 k-points, spin-polarised, light settings) on 4 vCPUs, summing to 3.8 min.", "r²SCAN single point (12 atoms, 540 k-points, spin-polarised): 12 s on 16 vCPUs (AMD EPYC).", "r²SCAN relaxation (6 atoms, 432 k-points, 6 steps): 18 s on 4 vCPUs (Intel Xeon Platinum 8488C).", "r²SCAN relaxation, 2 runs: 5 s (6 atoms, 432 k-points, 5 steps) and 22 s (12 atoms, 243 k-points, spin-polarised, 6 steps) on 16 vCPUs.", "r²SCAN single point with band energies (12 atoms, 540 k-points, bands at 233 k-points, spin-polarised): 70 s on 4 vCPUs (AMD EPYC 9R45).", "Together these used 32 vCPU-minutes."]}}